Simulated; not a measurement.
{"formula": "BaCaRu2O8", "space_group": "R-3", "property": "magnetic ground state among collinear orders", "method": {"name": "r²SCAN", "program": "dft", "known_error": "On insulators without a U in our tests, it told rightly whether a magnet has a net moment or is an antiferromagnet in 124 of 135, missed measured ordered moments by 0.4 μB on average, and gave an order to 9 of 22 that really have none. Its competing phases and elements may have used any of our builds. Put on one zero, their energies agreed within 0.13 meV per atom in nine of ten, but about one magnetic run in fifty ended in another state."}, "notes": ["The moments are spins alone, and a site's is that within a sphere whose radius is about 0.4 of its atom's shortest bond. That holds only a third to three quarters of a 4d or 5d ion's spin.", "A label such as O1 counts that element's sites, in the structure's order."], "caution": "Some of these results are doubtful; see the notes after them.", "values": {"magnetic_order": "antiferromagnetic", "kind_of_order_is_decided_in_this_method": true, "net_moment_μB_per_formula_unit": 0.0, "site_moments_μB": {"Ru": [0.8, -0.8], "O1": [0.24, -0.24], "O2": [0.15, -0.15]}, "list_of_orders": [{"order": "the ground state's order (spins opposed in none of the Ru–Ru pairs at 4.71 Å and all at 4.96 Å)", "energy_meV_per_magnetic_atom": -4.7}, {"order": "spins opposed in all of the Ru–Ru pairs at 4.71 Å and all at 4.96 Å", "energy_meV_per_magnetic_atom": -2.9}, {"order": "spins opposed in 1/3 of the Ru–Ru pairs at 4.71 Å and 1/3 at 4.96 Å", "energy_meV_per_magnetic_atom": -2.4}, {"order": "spins opposed in 1/3 of the Ru–Ru pairs at 4.71 Å and 2/3 at 4.96 Å", "energy_meV_per_magnetic_atom": -2.4}, {"order": "parallel spins", "energy_meV_per_magnetic_atom": 0}]}, "structure": {"cell": {"a": 5.374, "c": 22.233}, "sites": [["Ba", "3a", 0, 0, 0], ["Ca", "3b", 0, 0, 0.5], ["Ru", "6c", 0, 0, 0.2464], ["O", "6c", 0, 0, 0.3262], ["O", "18f", 0.0028, 0.3574, 0.4387]], "relaxed_in": "r²SCAN", "starting_structure": "a calculated one from the Alexandria database"}, "ground_state": {"method": "r²SCAN", "program": "dft", "energy_above_hull_meV_per_atom": 86}, "notes_on_the_results": {"notes": ["By their coarse meshes of k-points, the list's energies can be several meV off.", "Spins are parallel out to 4.71 Å, and opposed in all of the Ru–Ru pairs at 4.96 Å and in none at 5.37 Å. The spins form (001) layers 3.5 to 3.9 Å apart, two up and two down.", "This is the lowest state found from nine collinear starts. The list's distances and energies, per Ru, are from rougher runs with fewer k-points, on the structure relaxed from parallel spins. With the full k-points, and relaxed only where that promised a gain, this state lies 4.5 meV per Ru below parallel spins. Relaxing this order promised next to no gain, so its structure is the one to which the parallel start relaxed. The list leaves out further states, from −0.8 up.", "Without a U, the gap in r²SCAN of a compound with moments on an open d shell can be several times too narrow.", "The ground state leaves out spin–orbit coupling, which is strong on Ru, and can change or remove the moments, and with them the order and any gap."]}}